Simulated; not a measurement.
{"formula": "Sr2RhIrZn6", "space_group": "R-3m", "property": "plasma frequency and Fermi velocity", "method": {"name": "r²SCAN", "program": "The DFT code and BoltzTraP2 26.3.1", "known_error": "In our tests on 28 metals, its plasma frequencies missed the measured ones by 13% in the median and were mostly too high, most of all in the magnets Fe and FeSn, at 1.7 and 2.6 times the measured."}, "notes": ["BoltzTraP2 interpolated the bands from 687 irreducible k-points. The sums over the Fermi surface are at 300 K, without spin–orbit coupling. The plasma frequency is Drude's, unscreened. All electrons are taken to have one mean free path λ, which isn't calculated. Correlations that make electrons heavier are left out."], "values": {"plasma_frequency_eV": 3.52, "rms_fermi_velocity_1e5_m_per_s": 5.77, "resistivity_times_mean_free_path_1e-16_ohm_m2": 23.7, "lowest_plasma_frequency_eV": 3.23, "highest_plasma_frequency_eV": 4.03, "resistivity_times_mean_free_path_along_best_axis_1e-16_ohm_m2": 18.5, "resistivity_times_mean_free_path_along_worst_axis_1e-16_ohm_m2": 27.6}, "structure": {"cell": {"a": 6.514, "c": 17.373}, "sites": [["Sr", "6c", 0, 0, 0.2095], ["Rh", "3a", 0, 0, 0], ["Ir", "3b", 0, 0, 0.5], ["Zn", "18h", 0.1423, 0.8577, 0.6061]], "relaxed_in": "r²SCAN", "starting_structure": "a calculated one from the Alexandria database"}, "ground_state": {"method": "r²SCAN", "program": "dft", "energy_above_hull_meV_per_atom": 0, "magnetic_order": "none"}, "notes_on_the_results": {"notes": ["The plasma frequency is 3.23 eV in the ab plane and 4.03 along c, with a root mean square of 3.52. On their own k-mesh, these sums have 0.30 states per eV and atom at the Fermi level.", "The resistivity times λ is 27.6 × 10⁻¹⁶ Ω m² in the ab plane and 18.5 along c, with a harmonic mean of 23.7.", "The remaining notes are on the crystal's structure and ground state.", "The crystal's relaxation began in space group P-1 with 10 atoms in the primitive cell, and ended within 0.03 Å of the higher symmetry of space group R-3m."]}, "run_times": {"this_property": ["r²SCAN single point with band energies, 5 runs (10 atoms, 6×6×6 k-mesh): from 12 s (bands at 100 k-points) to 27 s (bands at 320 k-points) on 16 vCPUs (AMD EPYC), summing to 99 s.", "BoltzTraP2, band interpolation and Boltzmann transport, 3 runs (10 atoms, 4 bands): from 3 s (282 irreducible k-points) to 5 s (687 irreducible k-points) on 4 vCPUs (AMD EPYC), summing to 12 s.", "Together these used 27 vCPU-minutes."]}}